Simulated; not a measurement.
{"formula": "NiPt5", "space_group": "P4/mmm", "property": "magnetic ground state among collinear orders", "method": {"name": "r²SCAN", "program": "dft", "known_error": "On metals of V to Ni other than oxides and halides in our tests, it told rightly whether a magnet has a net moment or is an antiferromagnet in 82 of 96, made strong magnets' net moments 14% too large on average, and gave moments to 13 of 22 that have no magnetic order. Its competing phases and elements may have used one too. Put on one zero, their energies agreed within 0.13 meV per atom in nine of ten, but about one magnetic run in fifty ended in another state."}, "notes": ["The moments are spins alone, and a site's is that within a sphere whose radius is about 0.4 of its atom's shortest bond.", "A label such as Pt1 counts that element's sites, in the structure's order.", "The values with spin–orbit coupling rest on a further run, with no atom moved and the spins started along c. All the others leave it out.", "Moments that are too large can reverse the polarisation's sign, as they do in iron.", "In our tests r²SCAN made most magnetic metals' net moments too large, a few by over half. A weak moment can be several times too large, and even a large one may not be real."], "caution": "Some of these results are doubtful; see the notes after them.", "values": {"magnetic_order": "ferromagnetic", "kind_of_order_is_decided_in_this_method": true, "net_moment_μB_per_formula_unit": 2.8, "magnetisation_T": 0.37, "site_moments_μB": {"Ni": 1.09, "Pt1": 0.37, "Pt2": 0.32, "Pt3": 0.41}, "spin_polarisation_at_fermi_level_percent": -28, "with_spin_orbit": {"sizes_of_spin_moments_μB": {"Ni": 1.05, "Pt": {"from": 0.24, "to": 0.36}}, "net_spin_moment_μB_per_formula_unit": 2.42}, "without_it_on_the_same_k_points": {"sizes_of_spin_moments_μB": {"Ni": 1.09, "Pt": 0.38}, "net_spin_moment_μB_per_formula_unit": 2.87}, "list_of_orders": [{"order": "parallel spins", "energy_meV_per_magnetic_atom": 0}, {"order": "spins opposed in none of the Ni–Ni pairs at 2.75 Å, none at 3.90 Å and all of the Pt3–Pt3 pairs at 8.11 Å", "energy_meV_per_magnetic_atom": 8.3}, {"order": "spins opposed in all of the Ni–Ni pairs at 2.75 Å and none at 3.90 Å (no moment on Pt)", "energy_meV_per_magnetic_atom": 77}]}, "structure": {"cell": {"a": 2.756, "c": 11.534}, "sites": [["Ni", "1a", 0, 0, 0], ["Pt", "1d", 0.5, 0.5, 0.5], ["Pt", "2g", 0, 0, 0.326], ["Pt", "2h", 0.5, 0.5, 0.149]], "relaxed_in": "r²SCAN", "starting_structure": "a calculated one from the Alexandria database"}, "ground_state": {"method": "r²SCAN", "program": "dft", "energy_above_hull_meV_per_atom": 11}, "notes_on_the_results": {"notes": ["By their coarse meshes of k-points, the list's energies can be several meV off.", "The polarisation is averaged over about 0.1 eV, and is negative since it favours the minority spin.", "Another structure of this formula, one from Alexandria in space group Cmmm, lies 11 meV per atom below the crystal.", "This is the lowest state found from 16 collinear starts. The list's distances and energies, per Ni, are from rougher runs with fewer k-points, on the structure relaxed from parallel spins. With the two compared states relaxed and with the full k-points, the best other state lies 6.8 meV per Ni higher. The list leaves out further states, from +90 up."]}}